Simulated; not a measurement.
{"formula": "LaWFe11", "space_group": "Imm2", "property": "magnetic ground state among collinear orders", "method": {"name": "r²SCAN", "program": "dft", "known_error": "On metals of V to Ni other than oxides and halides in our tests, it told rightly whether a magnet has a net moment or is an antiferromagnet in 82 of 96, made strong magnets' net moments 14% too large on average, and gave moments to 13 of 22 that have no magnetic order. Its competing phases and elements may have used any of our builds. Put on one zero, their energies agreed within 0.13 meV per atom in nine of ten, but about one magnetic run in fifty ended in another state."}, "notes": ["The moments are spins alone, and a site's is that within a sphere whose radius is about 0.4 of its atom's shortest bond.", "A label such as Fe1 counts that element's sites, in the structure's order.", "The values with spin–orbit coupling rest on a further run, with no atom moved and the spins started along c. All the others leave it out.", "Moments that are too large can reverse the polarisation's sign, as they do in iron.", "r²SCAN puts the magnetic metals Cr, Fe and Co too low in energy beside many of their compounds, so one that has been made can seem unstable, most of all where that element is among its competing phases.", "In our tests r²SCAN made most magnetic metals' net moments too large, a few by over half. A weak moment can be several times too large, and even a large one may not be real.", "The magnetic orders were compared without spin–orbit coupling, which is strong on W, and can change which is lowest."], "caution": "Some of these results are doubtful; see the notes after them.", "values": {"magnetic_order": "ferrimagnetic", "kind_of_order_is_decided_in_this_method": true, "net_moment_μB_per_formula_unit": 26.47, "magnetisation_T": 1.71, "site_moments_μB": {"La": -0.31, "W": -0.71, "Fe1": 2.64, "Fe2": 2.84, "Fe3": 2.62, "Fe4": 2.82, "Fe5": 2.96, "Fe6": 2.55}, "spin_polarisation_at_fermi_level_percent": -6, "with_spin_orbit": {"sizes_of_spin_moments_μB": {"La": 0.3, "W": 0.69, "Fe": {"from": 2.55, "to": 2.96}}, "net_spin_moment_μB_per_formula_unit": 26.53}, "without_it_on_the_same_k_points": {"sizes_of_spin_moments_μB": {"La": 0.3, "W": 0.7, "Fe": {"from": 2.55, "to": 2.96}}, "net_spin_moment_μB_per_formula_unit": 26.55}, "list_of_orders": [{"order": "parallel spins on Fe1, Fe2, Fe3, Fe4, Fe5 and Fe6 with W opposed", "energy_meV_per_magnetic_atom": 0}, {"order": "spins opposed in none of the Fe6–Fe6 pairs at 2.38 Å, none of the Fe4–Fe6 pairs at 2.46 Å, none of the Fe2–Fe6 pairs at 2.47 Å, all of the Fe3–Fe6 pairs at 2.48 Å, none of the Fe4–Fe6 pairs at 2.52 Å and none of the Fe1–Fe2 pairs at 2.60 Å", "energy_meV_per_magnetic_atom": 71}, {"order": "spins opposed in none of the Fe6–Fe6 pairs at 2.38 Å, none of the Fe4–Fe6 pairs at 2.46 Å, all of the Fe2–Fe6 pairs at 2.47 Å, none of the Fe3–Fe6 pairs at 2.48 Å, none of the Fe4–Fe6 pairs at 2.52 Å and all of the Fe1–Fe2 pairs at 2.60 Å", "energy_meV_per_magnetic_atom": 80}, {"order": "spins opposed in all of the Fe6–Fe6 pairs at 2.38 Å, half of the Fe4–Fe6 pairs at 2.46 Å, half of the Fe2–Fe6 pairs at 2.47 Å, half of the Fe3–Fe6 pairs at 2.48 Å, half of the Fe4–Fe6 pairs at 2.52 Å and all of the Fe1–Fe2 pairs at 2.60 Å", "energy_meV_per_magnetic_atom": 255}]}, "structure": {"cell": {"a": 4.777, "b": 8.656, "c": 8.705}, "sites": [["La", "2a", 0, 0, 0], ["W", "2a", 0, 0, 0.3716], ["Fe", "2a", 0, 0, 0.6486], ["Fe", "2b", 0, 0.5, 0.267], ["Fe", "2b", 0, 0.5, 0.7436], ["Fe", "4d", 0, 0.2739, 0.5099], ["Fe", "4d", 0, 0.3587, 0.0086], ["Fe", "8e", 0.2489, 0.2494, 0.7566]], "relaxed_in": "r²SCAN", "starting_structure": "a guess, made by putting other elements into another crystal's structure, and relaxing or resizing it with learned potentials"}, "ground_state": {"method": "r²SCAN", "program": "dft", "energy_above_hull_meV_per_atom": 117}, "notes_on_the_results": {"notes": ["By their coarse meshes of k-points, the list's energies can be several meV off.", "The polarisation is averaged over about 0.1 eV, and is negative since it favours the minority spin.", "This is the lowest state found from 48 collinear starts. The list's distances and energies, per Fe, are from rougher runs with fewer k-points, on the structure relaxed from parallel spins. With the two compared states relaxed and with the full k-points, the best other state whose large spins aren't parallel lies 68 meV per Fe higher. The list leaves out further states, from +90 up."]}}